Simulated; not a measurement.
{"formula": "Cs3DyY2S6", "space_group": "C2/m", "property": "relaxed structure and formation energy", "method": {"name": "r²SCAN+rVV10", "program": "our DFT code"}, "notes": ["A learned potential took the relaxation's first steps, and DFT finished it. No distortion of lower symmetry was looked for, except any that an order of spins or orbitals brings, so the crystal may be unstable against one.", "The hull is built from a list of measured and predicted phases of these elements, in the same method. Most of those were relaxed by a learned potential and then loosely by DFT, which in a few left the potential's cell as it was.", "A label such as Cs1 counts that element's sites, in the structure's order.", "The formation energy is relative to bcc Cs, hcp Dy (taken without spin, though weak 5d moments would lower that metal by about 20 meV per atom in r²SCAN with 4f frozen), hcp Y (ferromagnetic in r²SCAN+rVV10, unlike the real metal; the moments lower that metal by about 40 meV per Y atom) and orthorhombic S₈.", "Our list of phases has no other structure of this formula, so none was compared.", "Dy is calculated as trivalent, with its 4f electrons held in the core, so their moment and levels are left out. Its PAW file is pslibrary's, regenerated with an added f projector that was set by agreement with VASP.", "Holding 4f in the core leaves false steps in formation energy from one lanthanide to the next. The energy above the hull mostly cancels these steps. A frozen 4f shell overstates the lanthanides' contraction. In our r²SCAN tests against measured cells, insulators' volumes were typically 2% too large with Pr or Nd and 1 to 2% too small with Dy to Tm, against 0.5% too large with Y, La or Lu.", "The gap in r²SCAN+rVV10 is usually too narrow, but the 4f levels that are left out, above all Pr's and Tb's, can really lie inside a wide gap, and make the real one narrower still."], "values": {"formation_energy_eV_per_atom": -2.178, "energy_above_hull_meV_per_atom": 3, "band_gap_eV": 2.44, "gap_is_direct": false, "least_direct_gap_eV": 2.75, "density_g_per_cm3": 4.51, "volume_Å3_per_atom": 28.61, "magnetic_order_without_4f_moments": "none", "dimensions_of_bonding": 3, "is_polar": false, "nearest_neighbours_Å": {"Dy–S": 2.76, "Y–S": 2.77, "Cs–S": 3.46}, "neighbours": {"Cs1": "6 S at 3.46 Å", "Cs2": "6 S at 3.46 Å", "Dy": "6 S at 2.76 Å [DyS₆ octahedron, angles 86 to 94°]", "Y": "6 S at 2.77 Å [YS₆ octahedron, angles 85 to 94°]", "S1": "1 Dy at 2.76 Å, 2 Y at 2.77 Å and 3 Cs at 3.46 Å", "S2": "1 Dy at 2.76 Å, 2 Y at 2.77 Å and 3 Cs at 3.46 Å"}, "lowest_mixture_of_other_formulas": [{"formula": "CsYS2", "space_group": "P6_3/mmc", "share_of_atoms": 0.667, "formation_energy_eV_per_atom": -2.181, "structure_is_by_analogy": true}, {"formula": "CsDyS2", "space_group": "P6_3/mmc", "share_of_atoms": 0.333, "formation_energy_eV_per_atom": -2.181, "structure_is_from": "the Materials Project"}], "energy_above_that_mixture_meV_per_atom": 3}, "structure": {"cell": {"a": 7.03, "b": 12.176, "c": 8.356, "beta": 106.29}, "sites": [["Cs", "2a", 0, 0, 0], ["Cs", "4g", 0, 0.3332, 0], ["Dy", "2d", 0, 0.5, 0.5], ["Y", "4h", 0, 0.1667, 0.5], ["S", "4i", 0.2282, 0, 0.6831], ["S", "8j", 0.2273, 0.3336, 0.683]], "relaxed_in": "r²SCAN+rVV10", "before_relaxation": {"source": "a calculated one from the Alexandria database", "space_group": "C2/m", "cell": {"a": 7.118, "b": 12.329, "c": 8.407, "beta": 106.39}, "sites": [["Cs", "2a", 0, 0, 0], ["Cs", "4g", 0, 0.3331, 0], ["Dy", "2d", 0, 0.5, 0.5], ["Y", "4h", 0, 0.1666, 0.5], ["S", "4i", 0.2278, 0, 0.6818], ["S", "8j", 0.227, 0.3336, 0.6818]]}}, "notes_on_the_results": {"notes": ["Through its 6 S, Dy shares edges with 6 Y. Through its 6 S, Y shares edges with 3 Dy and 3 Y. That count leaves out Cs.", "No moments survive from a start with parallel spins.", "The band gap is indirect, from Γ to the zone-boundary point k = (0.5, 0.5, −0.5). The least direct gap lies at a point near k = (0.5, 0.39, −0.5). Here k is in the reciprocal axes of the conventional cell."], "on_the_method": {"known_error": "On compounds with a large volume per atom in our tests, it missed measured formation enthalpies by 0.06 eV per atom and volumes by 1.7% on average. Its competing phases and elements may have used any of our builds. Put on one zero, their energies agreed within 0.13 meV per atom in nine of ten, but about one magnetic run in fifty ended in another state."}}, "run_times": {"relaxation_and_ground_state": ["The learned potential PET-OMat, first guess at the structure, which DFT may not use (12 atoms): 14 s on 4 vCPUs (AMD EPYC).", "Our DFT code, r²SCAN+rVV10 single point (12 atoms, 30 k-points, spin-polarised): 35 s on 4 vCPUs (Intel Xeon).", "Our DFT code, r²SCAN+rVV10 single point (12 atoms, 108 k-points): 12 s on 16 vCPUs (Intel Xeon).", "Our DFT code, r²SCAN+rVV10 relaxation (12 atoms, 30 k-points, 4 steps): 16 s on 16 vCPUs (Intel Xeon).", "Our DFT code, r²SCAN+rVV10 single point with band energies, 3 runs (12 atoms, 30 k-points): from 9 s (bands at 51 k-points) to 17 s (bands at 77 k-points) on 16 vCPUs (Intel Xeon), summing to 42 s.", "Together these used 22 vCPU-minutes."]}}